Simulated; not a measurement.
{"formula": "Ba2TiGe2O8", "space_group": "P4bm", "property": "piezoelectric response", "method": {"name": "r²SCAN, from the Berry phases and stresses of strained cells, the Born charges and the vibrations at Γ, at 0 K", "program": "dft", "known_error": "In our tests of r²SCAN on three crystals like wurtzite, d₃₃ was 2 to 20% from the measured one, and a soft crystal's coefficients, or those whose electrons' and atoms' parts largely cancel, can be much further off."}, "notes": ["The coefficients are the independent ones of one domain, in Voigt's notation, with x along a and y in the plane of a and b. e is for a held strain, and d for a free crystal.", "The remaining notes are on the crystal's structure and ground state.", "A measured crystal that otherwise matches it is reported with a distortion to a lower symmetry, which the calculated one lacks.", "In a wide-gap oxide of Ti, V, Nb, Ta, Mo or W, the gap in r²SCAN is typically 0 to 15% below the measured edge of absorption, by our tests."], "values": {"largest_longitudinal_e_C_per_m2": null, "largest_longitudinal_d_pC_per_N": null, "largest_shear_d_pC_per_N": null, "size_of_hydrostatic_d_pC_per_N": null, "largest_longitudinal_g_mV_m_per_N": null, "largest_thickness_coupling_k2_percent": null, "largest_shear_thickness_coupling_k2_percent": null, "largest_clamped_film_e31f_C_per_m2": null, "largest_harvesting_figure_GPa": null, "e_C_per_m2": null, "d_pC_per_N": null}, "structure": {"cell": {"a": 8.762, "c": 5.365}, "sites": [["Ba", "4c", 0.172, 0.672, 0], ["Ti", "2a", 0, 0, 0.4425], ["Ge", "4c", 0.3681, 0.8681, 0.4784], ["O", "2a", 0, 0, 0.7568], ["O", "2b", 0.5, 0, 0.3414], ["O", "4c", 0.3729, 0.8729, 0.7972], ["O", "8d", 0.0806, 0.1985, 0.3296]], "relaxed_in": "r²SCAN", "starting_structure": "a measured one from the Crystallography Open Database"}, "ground_state": {"method": "r²SCAN", "program": "dft", "energy_above_hull_meV_per_atom": 9, "magnetic_order": "none"}, "notes_on_the_results": {"notes": ["No reliable coefficients were found. With the atoms free, the lowest eigenvalue of the elastic constants, which counts a shear's constant twice, is −7.1 GPa. That rests on the vibration at 35 cm⁻¹, a small error in which would change it greatly, so the calculation can't tell whether the crystal is mechanically stable. The lowest eigenvalue belongs to the strain ε₄, with x along a and y in the plane of a and b. What the strained cells gave in r²SCAN follows. Those numbers are for a cell that is held in this shape, and don't count as results. Elastic constants, with the atoms free and no field: C₁₁ = 158, C₁₂ = 89.5, C₁₃ = 43.6, C₃₃ = 89.0, C₄₄ = −3.6 and C₆₆ = 54.7 GPa. Piezoelectric stress coefficients, with x along a and y in the plane of a and b: e₁₅ = 2.42, e₃₁ = 0.16 and e₃₃ = 0.70 C/m².", "The remaining notes are on the crystal's structure and ground state.", "The crystal's relaxation began in space group Cmm2 with 26 atoms in the primitive cell, and ended within 0.03 Å of the higher symmetry of space group P4bm."]}, "run_times": {"this_property": ["r²SCAN DFPT Γ-point phonons, permittivity and Born charges with their ground state (26 atoms, 24 k-points): 15 min on 16 vCPUs (Intel Xeon).", "r²SCAN single point with Berry-phase polarisation, 7 runs (26 atoms, 45 k-points): 1.9 to 2.7 min each on 4 vCPUs (AMD EPYC), summing to 17 min.", "Together these used 5.2 vCPU-hours."]}}